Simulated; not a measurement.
{"formula": "La3AgAl3Ge2", "space_group": "P-62m", "property": "electric field gradients and quadrupole couplings", "method": {"name": "r²SCAN", "program": "dft", "known_error": "In our tests on 74 crystals, 83 quadrupole couplings of various elements lay typically 10% from the measured ones, and within 25% four times in five, though small ones can be far off."}, "notes": ["The gradients are for atoms at rest. Vzz is the tensor's principal value of largest size. A coupling is the size of eQVzz/h, for the isotope's tabulated quadrupole moment Q (Stone, IAEA, INDC(NDS)-0833, 2021)."], "caution": "Some of these results are doubtful; see the notes after them.", "structure": {"cell": {"a": 7.363, "c": 4.479}, "sites": [["La", "3f", 0.4147, 0, 0], ["Ag", "1a", 0, 0, 0], ["Al", "3g", 0.7727, 0, 0.5], ["Ge", "2d", "1/3", "2/3", 0.5]], "relaxed_in": "r²SCAN", "starting_structure": "a calculated one from the Alexandria database"}, "values": {"sites": {"La": {"Vzz_1e21_V_per_m2": 5.66, "asymmetry": 0.03, "isotope": "139La", "quadrupole_coupling_size_MHz": 28.2, "highest_NQR_line_MHz": 6.04}, "Ag": {"Vzz_1e21_V_per_m2": -3.51, "asymmetry": 0.0}, "Al": {"Vzz_1e21_V_per_m2": 1.09, "asymmetry": 0.88, "Vzz_axis": "at right angles to c", "isotope": "27Al", "quadrupole_coupling_size_MHz": 3.87, "highest_NQR_line_MHz": 1.04}, "Ge": {"Vzz_1e21_V_per_m2": -14.1, "asymmetry": 0.0, "isotope": "73Ge", "quadrupole_coupling_size_MHz": 67.0, "highest_NQR_line_MHz": 11.2}}}, "ground_state": {"method": "r²SCAN", "program": "dft", "energy_above_hull_meV_per_atom": 63, "magnetic_order": "none"}, "notes_on_the_results": {"notes": ["By Löwdin's projections, Al's p orbital along the axis of Vzz holds 0.66 electrons, and the two across it 0.78 each on average. These counts move charge from anions to cations, so they compare only between sites with like neighbours, and to about 0.03 electron. In our tests an imbalance of under 0.2 electron followed the gradient poorly.", "At La, Ag and Ge, a coarser mesh of k-points may change the gradient by up to a quarter, or by 0.04 × 10²¹ V/m² where it is small.", "Where the asymmetry is near 1, Vzz's sign and axis say little."]}, "run_times": {"this_property": ["r²SCAN single point with electric field gradients (9 atoms, 2,178 k-points): 16 s on 16 vCPUs (AMD EPYC).", "r²SCAN single point with electric field gradients (9 atoms, 1,134 k-points): 49 s on 4 vCPUs (Intel Xeon).", "r²SCAN single point (9 atoms, 539 k-points): 31 s on 4 vCPUs (AMD EPYC).", "Together these used 9.6 vCPU-minutes."]}}